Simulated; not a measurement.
{"formula": "Ca3AlAs3", "space_group": "Pnma", "property": "large polarons", "method": {"name": "r²SCAN, by Fröhlich's model and Feynman's solution of it, from the band masses, the Born charges and the vibrations at Γ", "program": "dft", "known_error": "In our tests on six simple semiconductors and halides, the electrons' coupling lay within 20% of the value that follows from measurements in five (listed by Devreese, arXiv:cond-mat/0004497) and was half of it in CuCl (whose measured phonon we took from memory), and holes, edges of d or f bands and compounds of Pb, Bi or Po weren't tested."}, "notes": ["Spin–orbit coupling is left out. Where an edge is made of the levels of As, other than s levels, it can change that carrier's mass severalfold, and the other values change with the mass.", "Masses are in electron masses, at the polar phonons' energy from each band edge, and α is the Fröhlich coupling. The model leaves out short-range forces, which can trap a carrier whatever its α."], "caution": "Some of these results are doubtful; see the notes after them.", "structure": {"cell": {"a": 12.234, "b": 4.194, "c": 13.418}, "sites": [["Ca", "4c", 0.0678, 0.25, 0.1061], ["Ca", "4c", 0.2725, 0.25, 0.2876], ["Ca", "4c", 0.3526, 0.25, 1.0001], ["Al", "4c", 0.0597, 0.25, 0.7026], ["As", "4c", 0.0416, 0.25, 0.351], ["As", "4c", 0.1022, 0.25, 0.8847], ["As", "4c", 0.2452, 0.25, 0.6251]], "relaxed_in": "r²SCAN", "starting_structure": "a calculated one from the Materials Project"}, "values": {"electron_frohlich_coupling": 0.874, "electron_polaron_binding_meV": 25, "electron_polaron_mass_m_e": 0.43, "hole_frohlich_coupling": 0.963, "hole_polaron_binding_meV": 28, "hole_polaron_mass_m_e": 0.67, "mean_longitudinal_polar_phonon_meV": 29}, "ground_state": {"method": "r²SCAN", "program": "dft", "energy_above_hull_meV_per_atom": 0, "magnetic_order": "none"}, "notes_on_the_results": {"notes": ["ε∞ is 8.44 and ε₀ is 16.5, and 1/ε∞ − 1/ε₀, as a mean over directions, is 0.0577. The longitudinal polar modes that screen most lie between 19 and 39 meV.", "Electrons, at Γ: the conductivity mass is 0.36, and α uses ⟨√m⟩² = 0.46. Summed over the polar modes, α is 0.87, and with a mean phonon of 29 meV the length √(ħ/2mω) is 17.1 Å. The polaron is bound by 25.3 meV, and its mass is 0.43. With the band's anisotropy, the coupling adds to the polaron's mass, to first order, as α = 1.10 would in a round band. By direction and band, the masses run from about 0.16 to 1.4 or more, so one mass stands for them only roughly.", "Holes, at Γ: the conductivity mass is 0.54, and α uses ⟨√m⟩² = 0.56, over 2 bands. Summed over the polar modes, α is 0.96, and with a mean phonon of 29 meV the length √(ħ/2mω) is 15.5 Å. The polaron is bound by 27.9 meV, and its mass is 0.67. With the band's anisotropy, the coupling adds to the polaron's mass, to first order, as α = 1.22 would in a round band. By direction and band, the masses run from about 0.15 to 1.3 or more, so one mass stands for them only roughly.", "Each band within 0.12 eV of an edge is calculated out to 0.4 Å⁻¹ from it, and interpolated smoothly between the calculated directions. The conductivity mass is from the carriers' mean squared speed in those bands, by Boltzmann's weights. Their kT is set to two fifths of the phonons' energy, so that a parabolic band's current would be carried at that energy.", "For the coupling and the range of masses, a band is taken as a parabola in each direction, which understates α and the polaron's mass where it flattens further out. Where it doesn't reach the phonons' energy, the parabola is fitted where it comes nearest to that, and is rough. In the coupling, a split-off band counts by its Boltzmann factor at 300 K, or is left out if it's over 0.04 eV away and flat in some direction. A polaron's mass is the conductivity mass times the factor that Feynman's whole solution gives for the ellipsoid that best fits its band.", "With so narrow a calculated gap, ε∞ and a light band's mass can be far off, and the polarons' values with them.", "The remaining notes are on the crystal's structure and ground state.", "Learned potentials relaxed some other structures of this formula and put them higher, and DFT didn't calculate them, so one may still be lower.", "At its size, the gap in r²SCAN is typically 20 to 40% too narrow, by our tests, and can be under half the real one."]}, "run_times": {"this_property": ["r²SCAN DFPT Γ-point phonons, permittivity and Born charges with their ground state (28 atoms, 40 k-points, 176-point k-mesh for the density and further k-points of its own for the field's response): 11 min on 16 vCPUs (AMD EPYC).", "r²SCAN single point with band energies (28 atoms, 12 k-points, bands at 49 k-points): 26 s on 16 vCPUs (AMD EPYC).", "r²SCAN single point with band energies (28 atoms, 12 k-points, bands at 169 k-points): 66 s on 16 vCPUs (Intel Xeon).", "Together these used 3.4 vCPU-hours."]}}